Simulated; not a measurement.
{"formula": "CoSn(SO4)2", "space_group": "P-1", "property": "altermagnetism and spin splitting", "method": {"name": "r²SCAN+U (U = 2.3 eV on Co)", "program": "dft", "known_error": "Its classing of a given order agreed with a second analysis for all 137 antiferromagnets in our tests, so it is as sure as the calculated order and structure."}, "notes": ["The values leave out spin–orbit coupling.", "The remaining notes are on the crystal's structure and ground state.", "The crystal's structure is within 0.1 Å of space group C2/m.", "In our tests on oxides, the gap in r²SCAN with a U missed measured ones by 0.5 eV on average, and was about as often too wide as too narrow.", "r²SCAN+U can choose the wrong magnetic order, or give one to a crystal that really has none.", "With a U, an order of the d orbitals can distort a crystal far more than it really does."], "structure": {"cell": {"a": 4.807, "b": 4.83, "c": 7.403, "alpha": 87.06, "beta": 86.69, "gamma": 65.9}, "sites": [["Co", "1a", 0, 0, 0], ["Sn", "1b", 0, 0, 0.5], ["S", "2i", 0.3674, 0.3687, 0.7787], ["O", "2i", 0.237, 0.7078, 0.7876], ["O", "2i", 0.2472, 0.2459, 0.9327], ["O", "2i", 0.2934, 0.7509, 0.2123], ["O", "2i", 0.2984, 0.2942, 0.6001]], "relaxed_in": "r²SCAN+U (U = 2.3 eV on Co)", "starting_structure": "a calculated one from the Alexandria database"}, "values": {"is_altermagnet": false, "largest_spin_moment_within_a_sphere_μB": 2.62}, "ground_state": {"method": "r²SCAN+U", "program": "dft", "energy_above_hull_meV_per_atom": 49, "magnetic_order": "antiferromagnetic"}, "notes_on_the_results": {"notes": ["In the calculated order, spins are parallel out to 4.81 Å, and opposed in all of the Co–Co pairs at 4.83 Å and in all at 5.24 Å. The real crystal's pattern can be another.", "It isn't an altermagnet, since a translation takes one spin's atoms to the other's, which makes the two spins' bands the same at every k-point. None of the orders that were searched is one.", "The remaining notes are on the crystal's structure and ground state.", "The crystal's relaxation began in space group C2/m with 12 atoms in the primitive cell, and didn't keep that symmetry."]}}